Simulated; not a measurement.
{"series": "infrared bands: dissociative adsorption, as the face changes (reaction: AsH₃(g) → AsH₂* + H*; crystal: Si; cover of the other sites: H; site's atoms: Ge and Ge)", "what_changes": "the face", "about": "These values are gathered from the members' own records, and the series may have further members that aren't given here. A pair of members is compared in the methods that have both. The methods disagree on it if two put it in opposite orders, each by more than any stated margin, and it's otherwise too close to tell if one is within that margin. Signs are counted likewise. A percentage is null where the mean size is within the margin. Agreement between methods doesn't show that they're right.", "quantities": [{"quantity": "the harmonic wavenumber of the mean M–H stretch of MH₂, after the step, in cm⁻¹", "methods_and_checks": ["Plane-wave PAW DFT on slabs in VASP 6.6.1, with each method's force constants at its own minimum, for the atoms around the named group alone. In the quantity's name, M stands for an added group's central atom, A for one of the face's own atoms other than C, N, O or a chalcogen, and Hal for a halogen. A mean is over r²SCAN+rVV10's modes of that motion, by our code's assignment, whatever their phase or intensity, so neither it nor a highest mode need be where a member's band peaks. The other methods' modes are matched to those. Anharmonicity, which these values lack, lowers a stretch of H by about 4%, or more if it's hydrogen-bonded. Against 31 measured bands of groups on semiconductors, r²SCAN+rVV10's wavenumbers (with anharmonicity for stretches of H, and otherwise harmonic) are a median 0.6% off, or 12 cm⁻¹, with 12 too high. 30 are within 6%, and the worst is 7% off. Of 23 differences of 20 cm⁻¹ or more between like bands, 23 have the right sign, and their median error is 30%. That passed our marks, which were a median of 2.5%, nine in ten within 6%, four signs in five, and differences to 50%."], "members": [{"member": "(001)-2×1, at the two atoms of one dimer (bare Ge and bare Ge)", "note": "Here it's the mean As–H stretch of AsH₂ on Ge.", "r²SCAN+rVV10": 2159.0, "rev-vdW-DF2": 2073.0, "PBEsol": 2090.0}, {"member": "(110), at two bonded surface atoms (bare Ge and bare Ge)", "note": "Here it's the mean As–H stretch of AsH₂ on Ge.", "r²SCAN+rVV10": 2186.0, "rev-vdW-DF2": 2104.0, "PBEsol": 2107.0}], "agreement": {"margin": 10.0, "all methods": {"on_each_member's_sign": {"agree": 2, "disagree": 0}, "on_each_pair's_order": {"agree": 1, "disagree": 0}}, "rev-vdW-DF2 against r²SCAN+rVV10": {"on_each_member's_sign": {"agree": 2, "disagree": 0}, "on_each_pair's_order": {"agree": 1, "disagree": 0}, "mean_difference": -84.0, "mean_absolute_difference_as_percent_of_the_mean_size": 3.9, "mean_absolute_difference_in_changes_between_members_as_percent_of_their_mean_size": 14.8}, "PBEsol against r²SCAN+rVV10": {"on_each_member's_sign": {"agree": 2, "disagree": 0}, "on_each_pair's_order": {"agree": 1, "disagree": 0}, "mean_difference": -74.0, "mean_absolute_difference_as_percent_of_the_mean_size": 3.4, "mean_absolute_difference_in_changes_between_members_as_percent_of_their_mean_size": 37.0}}}, {"quantity": "the harmonic wavenumber of the mean scissor of MH₂, after the step, in cm⁻¹", "methods_and_checks": ["Plane-wave PAW DFT on slabs in VASP 6.6.1, with each method's force constants at its own minimum, for the atoms around the named group alone. In the quantity's name, M stands for an added group's central atom, A for one of the face's own atoms other than C, N, O or a chalcogen, and Hal for a halogen. A mean is over r²SCAN+rVV10's modes of that motion, by our code's assignment, whatever their phase or intensity, so neither it nor a highest mode need be where a member's band peaks. The other methods' modes are matched to those. Anharmonicity, which these values lack, lowers a stretch of H by about 4%, or more if it's hydrogen-bonded. Against 31 measured bands of groups on semiconductors, r²SCAN+rVV10's wavenumbers (with anharmonicity for stretches of H, and otherwise harmonic) are a median 0.6% off, or 12 cm⁻¹, with 12 too high. 30 are within 6%, and the worst is 7% off. Of 23 differences of 20 cm⁻¹ or more between like bands, 23 have the right sign, and their median error is 30%. That passed our marks, which were a median of 2.5%, nine in ten within 6%, four signs in five, and differences to 50%."], "members": [{"member": "(001)-2×1, at the two atoms of one dimer (bare Ge and bare Ge)", "note": "Here it's the mean scissor of AsH₂ on Ge.", "r²SCAN+rVV10": 975.0, "rev-vdW-DF2": 944.0, "PBEsol": 934.0}, {"member": "(110), at two bonded surface atoms (bare Ge and bare Ge)", "note": "Here it's the mean scissor of AsH₂ on Ge.", "r²SCAN+rVV10": 978.0, "rev-vdW-DF2": 948.0, "PBEsol": 923.0}], "agreement": {"margin": 10.0, "all methods": {"on_each_member's_sign": {"agree": 2, "disagree": 0}, "on_each_pair's_order": {"agree": 0, "disagree": 0, "too_close_to_tell": 1}}, "rev-vdW-DF2 against r²SCAN+rVV10": {"on_each_member's_sign": {"agree": 2, "disagree": 0}, "on_each_pair's_order": {"agree": 0, "disagree": 0, "too_close_to_tell": 1}, "mean_difference": -30.5, "mean_absolute_difference_as_percent_of_the_mean_size": 3.1, "mean_absolute_difference_in_changes_between_members_as_percent_of_their_mean_size": null}, "PBEsol against r²SCAN+rVV10": {"on_each_member's_sign": {"agree": 2, "disagree": 0}, "on_each_pair's_order": {"agree": 0, "disagree": 0, "too_close_to_tell": 1}, "mean_difference": -48.0, "mean_absolute_difference_as_percent_of_the_mean_size": 4.9, "mean_absolute_difference_in_changes_between_members_as_percent_of_their_mean_size": null}}}]}